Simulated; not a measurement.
{"formula": "Y2Sc", "space_group": "P-62m", "property": "magnetic ground state among collinear orders", "method": {"name": "r²SCAN", "program": "dft", "known_error": "On metals with no moment on V to Ni or in an f shell in our tests, it told rightly whether a magnet has a net moment or is an antiferromagnet in 4 of 7, gave moments to 7 of 18 that have no magnetic order, and made weak magnets' moments several times too large. Its competing phases and elements may have used any of our builds. Put on one zero, their energies agreed within 0.13 meV per atom in nine of ten, but about one magnetic run in fifty ended in another state."}, "notes": ["The moments are spins alone, and a site's is that within a sphere whose radius is about 0.4 of its atom's shortest bond.", "A label such as Y1 counts that element's sites, in the structure's order.", "r²SCAN can give a metal moments that are too large, or that the real one lacks, and can choose the wrong order."], "caution": "Some of these results are doubtful; see the notes after them.", "structure": {"cell": {"a": 9.541, "c": 3.503}, "sites": [["Y", "3f", 0.3677, 0, 0], ["Y", "3g", 0.7023, 0, 0.5], ["Sc", "1a", 0, 0, 0], ["Sc", "2d", "1/3", "2/3", 0.5]], "relaxed_in": "r²SCAN", "starting_structure": "a calculated one from the Alexandria database"}, "values": {"magnetic_order": "antiferromagnetic", "kind_of_order_is_decided_in_this_method": true, "net_moment_μB_per_formula_unit": 0.0, "site_moments_μB": {"Y1": [0.14, -0.14, 0.03, -0.03, 0.0], "Y2": [0.28, -0.28, 0.19, -0.19, 0.13, -0.13], "Sc1": [0.63, -0.63], "Sc2": [0.62, -0.62, 0.15, -0.15]}, "list_of_orders": [{"order": "spins opposed in 1/3 of the Sc2–Y2 pairs at 3.35 Å and none of the Sc1–Sc1 pairs at 3.50 Å", "energy_meV_per_magnetic_atom": -33}, {"order": "parallel spins (0.3 μB on Y)", "energy_meV_per_magnetic_atom": 0}, {"order": "spins opposed in all of the Sc2–Y2 pairs at 3.35 Å and none of the Sc1–Sc1 pairs at 3.50 Å (0.2 to 0.6 μB on Sc)", "energy_meV_per_magnetic_atom": 57}]}, "ground_state": {"method": "r²SCAN", "program": "dft", "energy_above_hull_meV_per_atom": 43}, "notes_on_the_results": {"notes": ["By their coarse meshes of k-points, the list's energies can be several meV off.", "Another structure of this formula, one from Alexandria in space group C2/m, lies 11 meV per atom below the crystal.", "Spins are parallel out to 3.50 Å, and opposed in all of the Sc2–Sc2 pairs at 5.51 Å and in 1/3 of the Sc1–Sc2 pairs at 5.78 Å.", "This is the lowest state found from 14 collinear starts. The list's distances and energies, per magnetic atom, are from rougher runs with fewer k-points, on the structure relaxed from parallel spins. The order that ends lowest has half of Sc2–Y2 at 3.35 Å and none of Sc1–Sc1 at 3.50 Å opposed. With the two compared states relaxed and with the full k-points, this state lies 42 meV per magnetic atom below parallel spins. The list leaves out further states, from +94 up. The atoms that count as magnetic here are 2/3 of the Sc.", "In its magnetic order, a distortion strains the crystal by up to 0.2% and shifts atoms by up to 0.02 Å, which is averaged out in the structure that is given."]}}